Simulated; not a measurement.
{"title": "Selective deposition: binding and first reactions of Ru(chd)(CO)₃ [tricarbonyl(1,3-cyclohexadiene)ruthenium] on β-Si₃N₄(0001) with 6.0 OH and 6.0 NH per nm²", "notation": "A star marks what is bound to the surface. ·H marks a molecule or ligand that has taken up a hydrogen. chd is 1,3-cyclohexadiene and CO is carbonyl.", "series": [{"series": "Selective deposition: Ru(chd)(CO)₃ [tricarbonyl(1,3-cyclohexadiene)ruthenium] on each surface", "what_changes": "the surface"}, {"series": "Selective deposition: each precursor on β-Si₃N₄(0001) with 6.0 OH and 6.0 NH per nm²", "what_changes": "the precursor"}], "method": {"slab": "The slab was cut from the bulk crystal, with five atomic planes. Its lowest layers are held at the bulk's places, and their cut bonds are capped with H. Its top was annealed with the learned potential PET-MAD-S 1.6, and r²SCAN+rVV10 then chose among several forms. For this record DFT relaxed all but the 60 held atoms of the slab's 150 (Si₄₅N₆₀H₃₆O₉), in a periodic cell of 13.16 by 13.16 Å at 120° (1.50 nm²) that is 30 Å high.", "dft": "Plane-wave PAW DFT, with a cutoff of 540 eV (around which the plane waves fade out), the Γ point alone, Gaussian smearing of 0.01 eV and a dipole correction. Each gas is one molecule in a box, at the same cutoff. Structures were converged on r²SCAN+rVV10's own forces, to 0.03 eV/Å unless a doubt says otherwise, by our optimiser, in which a learned potential only chooses the next point. Each energy is then a single point with a search for lower electronic states, magnetic ones included. The values in HSE06-D3(BJ), optB88-vdW, rev-vdW-DF2 and ωB97M-V are such single points on r²SCAN+rVV10's structures, and not those methods' own minima or saddles.", "search_for_poses": "Poses of the whole molecule were proposed by the learned potential PET-MAD-S 1.6.0 and another learned potential, from 240 starts and by brief heating. DFT relaxed 6 of the lowest. The bound state is the lowest that stayed whole, of those and of the reactions' own starts, and a lower one may exist.", "search_for_reactions": "The sorts of reaction were chosen by rule, from the molecule's groups and the face's sites. Each was searched with the potential PET-MAD (PET-MAD-S 1.6, learned from r²SCAN without spin), with D3(BJ) added, from many docked starts at a few sites of each kind and from the lowest poses, by climbing from half-made bonds and by driving them. A second search with a learned potential proposed further paths. DFT followed the likeliest paths of the likeliest sorts, going by their tops and by how firmly their products are held. A product is its own path's, and a lower one may lie at another site. A saddle has a negative curvature in DFT, and was followed down on both sides. No barrier was searched for between the gas, the bound state and a path's own start. A lower path, or another reaction altogether, may exist.", "warnings": "The optimiser's points go through the program's interface for dynamics, which can warn of a trajectory's energy whenever the search jumps to an unrelated structure. A real change of electronic state at a given structure shows against its single point, and is then listed as a doubt.", "states": "All of these are r²SCAN+rVV10's, unless a key names another method. An atom's number is its place in the cell, and a bonded neighbour is any atom within about 1.3 times the sum of the covalent radii, which at a saddle can be a mere contact. Energies count from the surface before the step, with any arriving gas far away. An imaginary wavenumber is from DFT's curvature along a direction that the optimiser's model gave, so its size is a lower limit. A slab's gap and edges are those of the whole thin slab at its k-points, surface states and underside included, so they aren't the material's own. Where a molecule has no bound empty level, its LUMO is a state of its box. The dipole is the whole cell's, and is positive where its positive end is on top. Lists of vibrations hold the other atoms still, and so can give a smaller imaginary one. Positions are those of the molecule and the atoms that hold it, with the vacuum along +z."}, "known_errors": ["This method's transition states missed our check against measurements: r²SCAN+rVV10 put 18 of 19, mostly of small molecules on silicon and metals, lower against the gas than experiments do, and was off by 0.38 eV on average (76% of their mean size, or 3.7 decades in a rate at 250 °C), and rev-vdW-DF2 by 0.30 eV (59%). A second check judged r²SCAN+rVV10's mean errors by pass marks that we fixed beforehand. Its measurements are mostly of small molecules, and its desorptions mostly of weakly bound ones, near 200 K. The 55 free-energy barriers to desorption from metals were 22% off, mostly too high, which passes, but is no better than guessing one value for all (rev-vdW-DF2 was 30% off, mostly too low, and misses). Without Au and Ag r²SCAN+rVV10's error is 32%, which would miss. The 31 on bare oxides and graphite were 18% off, which passes (rev-vdW-DF2 was 29% off, and misses). The 20 prefactors of desorption were 1.5 decades off, mostly too high, which only just passes, but is no better than guessing one value for all. The 16 free-energy barriers to a first reaction on metals were 26% off, mostly too low, which misses (rev-vdW-DF2 was 26% off, mostly too low, and misses). The 14 free-energy barriers to a layer's decomposition on metals were 51% off, mostly too high, which misses, and is no better than guessing one value for all (rev-vdW-DF2 was 50% off, and misses). The worst was four times too high, in a perfect layer that left its fragments no free site, and 3 more layers gave no value. The 10 chances that a precursor reacts at a collision were 4.2 decades off, too high in 8, which misses, and is no better than guessing one value for all (rev-vdW-DF2 was 4.0 decades off, too high in 8, and misses). About half of those references are our estimates from the dose that saturates a face, whereas the calculation is for its best site. The 12 chances that H₂ or CH₄ reacts at a collision with a metal were 1.6 decades off, too high in 12, which passes (rev-vdW-DF2 was 1.0 decades off, too high in 10, and passes). The 43 full layers' densities were 27% off, which misses. On metals the outcome was right for 42 of 43 molecules that react on heating, and 18 of 27 that leave whole, which misses. Another 5 of its slowest cases hadn't ended. No rate was checked for a precursor of Mo, Ru or Hf, on a native oxide, or for any precursor on a layer.", "In r²SCAN+rVV10, 39 bound states moved by 0.02 eV on average (1% of the binding), and by 0.2 eV at most. The tops of 34 fastest reactions moved by 0.11 eV (11% of the barrier): four were lower by 0.1 to 0.5 eV, and three were higher, the worst by 0.8 and 1.2 eV. Once a slower reaction's top fell by 0.5 eV, which made it the fastest. Both searches share their potentials and their rules for sites, so they can miss the same path.", "Outside the rates, energies are electronic ones, extrapolated to no smearing, with no zero-point, thermal or entropy terms and no spin–orbit coupling. They hold for this slab and coverage, and the slab's size wasn't varied for this case.", "The face is one ideal slab, without steps, defects or impurities other than any that its description names, and it carries one such molecule in each cell.", "These are calculated steps on ideal slabs, and no forecast of whether or where a film grows, even where the methods agree. A rule that we built on such steps called 22 of 50 published cases of selective deposition rightly (44%), where always saying “no selectivity” gets 25.", "The hydroxylated Si₃N₄ slab isn't in its lowest form. The values here count from the slab as it was prepared, unless they say otherwise."], "binding": {"value": {"quantity": "adsorption energy, which is negative where it binds. With its sign turned it's the barrier to desorption, if none lies in the way of adsorption", "eV": {"r²SCAN+rVV10": -0.69, "HSE06-D3(BJ)": -0.68, "optB88-vdW": -0.77, "rev-vdW-DF2": -0.53, "ωB97M-V": -0.71}, "agreement": "The slab's 5 methods with dispersion agree on the sign, and span 0.24 eV, or 35% of r²SCAN+rVV10's value."}, "relaxed_poses_above_the_lowest_in_r²SCAN+rVV10_eV": "0.00, 0.01, 0.01, 0.01, 0.02, 0.04. These are the relaxations' own energies, before any search for a lower magnetic state.", "held_by": "no bond or hydrogen bond, going by distances", "shortest_distances_Å": {"its H to the face's O": 2.5}, "states": {"the surface alone": {"bonded_neighbours_Å": {"O135": "H138 0.97, Si87 1.63", "O147": "H150 0.97, Si93 1.63"}, "bader_charges_e": {"O135": -1.46, "O147": -1.46}, "gap_eV": {"r²SCAN+rVV10": 4.69, "HSE06-D3(BJ)": 5.07}, "band_edges_from_the_vacuum_eV": {"r²SCAN+rVV10": {"highest_filled": -6.61, "lowest_empty": -1.92}, "HSE06-D3(BJ)": {"highest_filled": -7.25, "lowest_empty": -2.17}}, "dipole_e_Å": -1.2}, "the free molecule": {"bonded_neighbours_Å": {"Ru151": "C166 1.91, C168 1.91, C170 1.91, C155 2.19, C156 2.19, C154 2.22, C157 2.22", "H161": "C153 1.09", "H162": "C154 1.09"}, "bader_charges_e": {"Ru151": 0.85, "H161": -0.01, "H162": 0.01}, "homo_lumo_gap_eV": {"r²SCAN+rVV10": 4.21, "HSE06-D3(BJ)": 5.0}}, "the bound molecule": {"bonded_neighbours_Å": {"O135": "H138 0.97, Si87 1.63", "O147": "H150 0.97, Si93 1.63", "Ru151": "C166 1.90, C168 1.90, C170 1.91, C156 2.20, C155 2.20, C157 2.23, C154 2.25", "H161": "C153 1.09", "H162": "C154 1.08"}, "bader_charges_e": {"O135": -1.47, "O147": -1.47, "Ru151": 0.85, "H161": 0.01, "H162": 0.05, "sum over the atoms from the gas": 0.0}, "gap_eV": {"r²SCAN+rVV10": 4.03, "HSE06-D3(BJ)": 4.37}, "dipole_e_Å": -0.82}}, "vibrations": {"method": "r²SCAN+rVV10, harmonic, with imaginary wavenumbers written as negative", "moving_atoms": "C9H8O3Ru", "zero_point_energy_less_the_reactants_eV": 0.02, "wavenumbers_per_cm": [3184, 3178, 3164, 3132, 3081, 3054, 3001, 2986, 2084, 2022, 1986, 1501, 1484, 1457, 1446, 1417, 1353, 1333, 1272, 1262, 1203, 1154, 1126, 1086, 1044, 1023, 1016, 958, 937, 888, 863, 855, 852, 818, 644, 603, 582, 547, 546, 531, 487, 479, 475, 460, 454, 417, 403, 370, 327, 249, 151, 124, 112, 99, 88, 85, 68, 54, 51, 38, 35, 21, 17]}, "positions_Å": "Si87 1.53 17.42 13.01; Si93 1.16 20.37 13.01; O135 2.08 16.60 14.31; H138 1.84 15.66 14.29; O147 0.20 20.36 14.33; H150 -0.56 20.96 14.23; Ru151 -0.30 17.84 17.56; C152 2.52 17.27 18.73; C153 2.80 17.87 17.35; C154 1.65 18.72 16.87; C155 0.99 19.60 17.79; C156 0.73 19.05 19.07; C157 1.16 17.69 19.24; H158 3.28 17.59 19.45; H159 2.57 16.18 18.70; H160 3.70 18.50 17.37; H161 2.99 17.09 16.61; H162 1.70 19.05 15.84; H163 0.61 20.57 17.50; H164 0.16 19.60 19.81; H165 0.83 17.20 20.15; C166 0.02 16.14 16.76; O167 0.24 15.13 16.25; C168 -1.45 18.59 16.24; O169 -2.15 19.02 15.44; C170 -1.79 17.34 18.66; O171 -2.65 17.03 19.35"}, "reactions": [{"sort": "loss of its CO to the gas", "equation": "Ru(chd)(CO)₃ → Ru(chd)(CO)₂* + CO", "reacting_bonds": {"where_the_path's_search_began": "at an OH bonded to one Si", "bonds_to_form": ["Ru151–O146"], "bonds_to_break": ["Ru151–C170"]}, "outcome": "One saddle was found on the path.", "values": [{"quantity": "barrier, from the bound molecule to the highest saddle", "eV": {"r²SCAN+rVV10": 1.54, "HSE06-D3(BJ)": 1.56, "optB88-vdW": 1.46, "rev-vdW-DF2": 1.53, "ωB97M-V": 1.45}, "agreement": "The slab's 5 methods with dispersion span 0.11 eV, or 7% of r²SCAN+rVV10's value."}, {"quantity": "energy of the highest saddle, from the reactants apart", "eV": {"r²SCAN+rVV10": 0.85, "HSE06-D3(BJ)": 0.89, "optB88-vdW": 0.68, "rev-vdW-DF2": 1.0, "ωB97M-V": 0.73}, "agreement": "The slab's 5 methods with dispersion agree on the sign, and span 0.32 eV, or 38% of r²SCAN+rVV10's value."}, {"quantity": "reaction energy with all the products on the surface, from the reactants apart", "eV": {"r²SCAN+rVV10": 0.71, "HSE06-D3(BJ)": 0.68, "optB88-vdW": 0.57, "rev-vdW-DF2": 0.9, "ωB97M-V": 0.44}, "agreement": "The slab's 5 methods with dispersion agree on the sign, and span 0.46 eV, or 65% of r²SCAN+rVV10's value."}, {"quantity": "reaction energy with the by-product in the gas, from the reactants apart", "eV": {"r²SCAN+rVV10": 0.88, "HSE06-D3(BJ)": 0.83, "optB88-vdW": 0.76, "rev-vdW-DF2": 1.01, "ωB97M-V": 0.59}, "agreement": "The slab's 5 methods with dispersion agree on the sign, and span 0.42 eV, or 48% of r²SCAN+rVV10's value."}, {"quantity": "desorption energy of the by-product, which includes the surface's relaxation afterwards, with no barrier searched for", "eV": {"r²SCAN+rVV10": 0.16, "HSE06-D3(BJ)": 0.15, "optB88-vdW": 0.19, "rev-vdW-DF2": 0.12, "ωB97M-V": 0.16}, "agreement": "The slab's 5 methods with dispersion agree on the sign, and span 0.07 eV, or 44% of r²SCAN+rVV10's value."}], "states": [{"state": "the path's start", "is": "a minimum", "energy_eV": -0.65, "lengths_Å": {"Ru151–O146": 4.05, "Ru151–C170": 1.9}, "bonded_neighbours_Å": {"O146": "H149 0.97, Si92 1.63", "Ru151": "C170 1.90, C166 1.91, C168 1.91, C155 2.20, C156 2.20, C154 2.23, C157 2.25", "C170": "O171 1.15, Ru151 1.90"}, "bader_charges_e": {"O146": -1.46, "Ru151": 0.85, "C170": 0.97, "sum over the atoms from the gas": 0.0}, "gap_eV": {"r²SCAN+rVV10": 4.03, "HSE06-D3(BJ)": 4.48}, "dipole_e_Å": -0.72}, {"state": "the saddle", "is": "a saddle", "energy_eV": 0.85, "lengths_Å": {"Ru151–O146": 2.67, "Ru151–C170": 2.65}, "angles_deg": {"C170–Ru151–O146": 69}, "imaginary_wavenumber_per_cm": 90, "bonded_neighbours_Å": {"O146": "H149 0.98, Si92 1.64", "Ru151": "C166 1.86, C168 1.87, C154 2.12, C155 2.18, C156 2.23, C157 2.30", "C170": "O171 1.13"}, "bader_charges_e": {"O146": -1.48, "Ru151": 0.82, "C170": 1.12}, "gap_eV": {"r²SCAN+rVV10": 2.54, "HSE06-D3(BJ)": 3.35}, "dipole_e_Å": -0.85}, {"state": "the path's end", "is": "a minimum", "energy_eV": 0.71, "lengths_Å": {"Ru151–O146": 2.39, "Ru151–C170": 3.49}, "bonded_neighbours_Å": {"O146": "H149 0.99, Si92 1.65", "Ru151": "C166 1.86, C168 1.88, C154 2.12, C155 2.18, C156 2.22, C157 2.26", "C170": "O171 1.13"}, "bader_charges_e": {"O146": -1.47, "Ru151": 0.82, "C170": 1.19}, "gap_eV": {"r²SCAN+rVV10": 3.0, "HSE06-D3(BJ)": 3.85}, "dipole_e_Å": -0.99}, {"state": "the surface after the step", "is": "a minimum", "lengths_Å": {"Ru151–O146": 2.35}, "bonded_neighbours_Å": {"O146": "H149 0.99, Si92 1.65, Ru151 2.35", "Ru151": "C166 1.86, C168 1.88, C154 2.11, C155 2.18, C156 2.22, C157 2.26, O146 2.35"}, "bader_charges_e": {"O146": -1.47, "Ru151": 0.82}, "gap_eV": {"r²SCAN+rVV10": 3.13, "HSE06-D3(BJ)": 3.85}, "band_edges_from_the_vacuum_eV": {"r²SCAN+rVV10": {"highest_filled": -5.37, "lowest_empty": -2.24}, "HSE06-D3(BJ)": {"highest_filled": -5.82, "lowest_empty": -1.97}}, "dipole_e_Å": -1.0}, {"state": "the leaving gas", "is": "a molecule of CO", "bonded_neighbours_Å": {"C170": "O171 1.13"}, "bader_charges_e": {"C170": 1.21}, "homo_lumo_gap_eV": {"r²SCAN+rVV10": 7.82, "HSE06-D3(BJ)": 9.19}}], "vibrations_at_its_top": {"method": "r²SCAN+rVV10, harmonic, with imaginary wavenumbers written as negative", "moving_atoms": "C9H8O3Ru", "zero_point_energy_less_the_reactants_eV": -0.03, "wavenumbers_per_cm": [3185, 3145, 3127, 3125, 3074, 3056, 3008, 2993, 2101, 2021, 1942, 1505, 1485, 1470, 1443, 1418, 1355, 1339, 1276, 1262, 1208, 1162, 1126, 1086, 1043, 1037, 1012, 979, 921, 889, 855, 849, 836, 814, 626, 597, 580, 569, 549, 527, 495, 488, 456, 430, 374, 299, 263, 250, 188, 178, 152, 134, 106, 96, 90, 70, 65, 53, 52, 39, 28, 22, -96]}, "positions_Å": {"the saddle": "Si92 7.74 1.36 13.01; O146 6.74 1.37 14.31; H149 5.97 1.95 14.16; Ru151 6.05 0.26 16.63; C152 3.98 2.17 17.86; C153 4.12 0.98 18.83; C154 5.47 0.30 18.67; C155 6.66 1.11 18.55; C156 6.51 2.20 17.64; C157 5.24 2.38 17.05; H158 3.78 3.10 18.42; H159 3.13 2.03 17.19; H160 4.02 1.31 19.87; H161 3.33 0.25 18.65; H162 5.57 -0.62 19.23; H163 7.60 0.88 19.02; H164 7.38 2.74 17.30; H165 5.17 3.10 16.24; C166 4.38 -0.21 15.95; O167 3.26 -0.50 15.88; C168 6.57 -1.53 16.76; O169 6.81 -2.65 16.90; C170 8.68 0.33 16.35; O171 9.52 -0.23 16.88", "the surface after the step": "Si92 7.74 1.35 13.00; O146 6.72 1.41 14.29; H149 5.96 2.00 14.06; Ru151 5.95 0.49 16.31; C152 4.20 2.38 17.94; C153 4.53 1.20 18.87; C154 5.79 0.49 18.42; C155 6.95 1.29 18.06; C156 6.64 2.39 17.23; C157 5.27 2.56 16.88; H158 4.10 3.31 18.51; H159 3.24 2.23 17.44; H160 4.66 1.55 19.90; H161 3.71 0.49 18.89; H162 5.99 -0.44 18.93; H163 7.97 1.04 18.34; H164 7.43 2.95 16.74; H165 5.05 3.30 16.12; C166 4.22 -0.11 15.95; O167 3.13 -0.50 16.02; C168 6.63 -1.26 16.39; O169 6.91 -2.36 16.60"}}, {"sort": "addition of the face's O–H to its chd ligand and its Ru", "equation": "O–H* + Ru(chd)(CO)₃ → O–Ru(CO)₃(chd·H)*", "reacting_bonds": {"where_the_path's_search_began": "at an OH bonded to one Si, with that group's own hydrogen", "bonds_to_form": ["H136–C154", "Ru151–O133"], "bonds_to_break": ["O133–H136"], "bonds_free_to_break_or_stay": ["Ru151–C154"]}, "outcome": "Two saddles were found on the path.", "doubts": ["Some of these results are doubtful; see the notes after them."], "values": [{"quantity": "barrier, from the bound molecule to the highest saddle", "eV": {"r²SCAN+rVV10": 1.23, "HSE06-D3(BJ)": 1.28, "optB88-vdW": 1.17, "rev-vdW-DF2": 1.21, "ωB97M-V": 1.23}, "agreement": "The slab's 5 methods with dispersion span 0.11 eV, or 9% of r²SCAN+rVV10's value."}, {"quantity": "energy of the highest saddle, from the reactants apart", "eV": {"r²SCAN+rVV10": 0.54, "HSE06-D3(BJ)": 0.6, "optB88-vdW": 0.4, "rev-vdW-DF2": 0.68, "ωB97M-V": 0.51}, "agreement": "The slab's 5 methods with dispersion agree on the sign, and span 0.28 eV, or 52% of r²SCAN+rVV10's value."}, {"quantity": "reaction energy with all the products on the surface, from the reactants apart", "eV": {"r²SCAN+rVV10": -0.11, "HSE06-D3(BJ)": 0.02, "optB88-vdW": -0.24, "rev-vdW-DF2": 0.1, "ωB97M-V": -0.12}, "agreement": "The slab's 5 methods with dispersion disagree on the sign, and span 0.34 eV, or 309% of r²SCAN+rVV10's value."}], "states": [{"state": "saddle 2", "is": "a saddle", "energy_eV": 0.54, "lengths_Å": {"H136–C154": 1.12, "Ru151–O133": 2.96, "O133–H136": 2.15, "Ru151–C154": 2.63}, "angles_deg": {"O133–H136–C154": 142, "Ru151–C154–H136": 58, "H136–O133–Ru151": 49, "C154–Ru151–O133": 67}, "imaginary_wavenumber_per_cm": 70, "bonded_neighbours_Å": {"O133": "Si85 1.59", "H136": "C154 1.12", "Ru151": "C170 1.82, C166 1.94, C168 1.96, C155 2.20, C156 2.22, C157 2.28", "C154": "H162 1.09, H136 1.12, C155 1.50, C153 1.53"}, "bader_charges_e": {"O133": -1.54, "H136": 0.02, "Ru151": 0.97, "C154": -0.01, "sum over the atoms from the gas": 0.8}, "gap_eV": {"r²SCAN+rVV10": 1.86, "HSE06-D3(BJ)": 2.92}, "dipole_e_Å": 0.13}, {"state": "the path's end", "is": "a minimum", "energy_eV": -0.11, "lengths_Å": {"H136–C154": 1.09, "Ru151–O133": 2.2, "O133–H136": 2.2, "Ru151–C154": 3.25}, "bonded_neighbours_Å": {"O133": "Si85 1.61, Ru151 2.20", "H136": "C154 1.09", "Ru151": "C170 1.85, C166 1.91, C168 1.96, C156 2.24, C157 2.26, C155 2.41, O133 2.20", "C154": "H136 1.09, H162 1.09, C155 1.51, C153 1.53"}, "bader_charges_e": {"O133": -1.51, "H136": 0.02, "Ru151": 1.03, "C154": 0.06, "sum over the atoms from the gas": 0.7}, "gap_eV": {"r²SCAN+rVV10": 3.13, "HSE06-D3(BJ)": 4.21}, "dipole_e_Å": -0.42}], "notes_on_the_results": {"doubts": ["Another proposed path, which might be lower, came to nothing in DFT. It reacted in another way first."]}}], "other_sorts_that_were_searched": [{"sort": "addition of the face's N–H to its chd ligand and its Ru", "equation": "N–H* + Ru(chd)(CO)₃ → N–Ru(CO)₃(chd·H)*", "outcome": "The potential ranked it behind those above, so DFT didn't follow it."}], "rates": {"about": "Rates are by transition-state theory, from each named method's energies on r²SCAN+rVV10's structures, with a value for each temperature. The spread is the range of the methods' logarithms. rev-vdW-DF2 and optB88-vdW are close kin, so their agreement shows little. Gases are ideal, with their translation, rigid rotation, symmetry number and spin. Calculated vibrations are r²SCAN+rVV10's harmonic ones, of the whole molecule and of the surface's light atoms that it engages. A small imaginary one counts as real, and any under 50 cm⁻¹ is raised to that. Estimated vibrations come from a rule of ours, which turns a gas's rigid motions into soft vibrations and is fitted to calculated ones, so their prefactors are only typical ones. On 919 calculated states, most of them outside that fit, it misses the free energy's thermal part by 12% on average (about 13-fold in a rate at 280 °C), and by far more with bulky ligands, so it's shifted to match a like calculated state where there is one. Every site is taken to cover 0.2 nm², to match the calculated one, to ignore its neighbours and to trap each molecule that strikes it while it's empty. Desorption follows from that by detailed balance. “At once” marks a constant over kT/h, about 10¹³ s⁻¹, where this theory fails and no spread is given. A reaction's rate is how fast an unreacted site is converted for good, if that were its only reaction. A product can fall back until its by-product leaves, or until a further step uses it up, which is assumed to take a second. Only the time that a site spends unreacted is counted, so a rate can exceed that step's. The rate includes the wait for a molecule, so it can't exceed the collisions, and methods that all reach that limit may still differ on the barrier. Tunnelling, other conformers and a weakly bound molecule's free gliding are left out, so the spread isn't the whole error. These are single steps on an ideal face, and not rates of growth.", "celsius": [150, 250, 350, 450], "gas_pressure_Pa": 10, "log10_collisions_with_a_site_per_second": [4.2, 4.2, 4.1, 4.1], "the_whole_molecule": {"vibrations": "calculated", "entropy_of_adsorption_J_per_mol_K_at_250_C_and_1_bar": -192, "desorption": {"log10_prefactor_per_second_at_250_C": 18.0, "arrhenius_activation_energy_eV_at_250_C": {"r²SCAN+rVV10": 0.58, "optB88-vdW": 0.66, "HSE06-D3(BJ)": 0.56, "ωB97M-V": 0.6}, "log10_rate_constant_per_second": {"r²SCAN+rVV10": [11.1, 12.4, "at once", "at once"], "rev-vdW-DF2": [12.9, "at once", "at once", "at once"], "optB88-vdW": [10.1, 11.6, 12.6, "at once"], "HSE06-D3(BJ)": [11.2, 12.5, "at once", "at once"], "ωB97M-V": [10.8, 12.2, 13.1, "at once"], "spread": [2.8, null, null, null]}}, "log10_share_of_sites_taken_if_it_did_not_react": {"r²SCAN+rVV10": [-6.9, -8.3, -9.2, -9.8], "rev-vdW-DF2": [-8.7, -9.8, -10.4, -10.9], "optB88-vdW": [-5.9, -7.5, -8.5, -9.2], "HSE06-D3(BJ)": [-7.0, -8.4, -9.3, -9.9], "ωB97M-V": [-6.6, -8.0, -9.0, -9.7], "spread": [2.8, 2.3, 1.9, 1.7]}}, "reactions": [{"equation": "Ru(chd)(CO)₃ → Ru(chd)(CO)₂* + CO", "vibrations": "calculated", "over_its_transition_state_from_the_bound_molecule": {"log10_prefactor_per_second_at_250_C": 13.2, "arrhenius_activation_energy_eV_at_250_C": {"r²SCAN+rVV10": 1.52, "rev-vdW-DF2": 1.52, "optB88-vdW": 1.44, "HSE06-D3(BJ)": 1.55, "ωB97M-V": 1.43}, "log10_rate_constant_per_second": {"r²SCAN+rVV10": [-4.9, -1.4, 0.9, 2.6], "rev-vdW-DF2": [-4.8, -1.4, 1.0, 2.7], "optB88-vdW": [-3.9, -0.6, 1.6, 3.2], "HSE06-D3(BJ)": [-5.2, -1.7, 0.7, 2.5], "ωB97M-V": [-3.8, -0.6, 1.6, 3.2], "spread": [1.4, 1.1, 0.9, 0.7]}}, "log10_reverse_rate_constant_per_second": {"r²SCAN+rVV10": [10.3, 10.6, 10.8, 11.0], "rev-vdW-DF2": [10.7, 10.9, 11.1, 11.2], "optB88-vdW": [10.6, 10.8, 11.0, 11.1], "HSE06-D3(BJ)": [9.5, 10.0, 10.3, 10.5], "ωB97M-V": [8.4, 9.1, 9.5, 9.8], "spread": [2.3, 1.8, 1.6, 1.4]}, "desorption_of_its_by_product": "at once", "log10_chance_that_a_colliding_molecule_reacts_before_it_leaves": {"r²SCAN+rVV10": [-16.0, -13.9, -12.4, -11.3], "rev-vdW-DF2": [-17.8, -15.3, -13.6, -12.3], "optB88-vdW": [-14.0, -12.3, -11.0, -10.1], "HSE06-D3(BJ)": [-16.4, -14.2, -12.7, -11.5], "ωB97M-V": [-14.6, -12.7, -11.4, -10.5], "spread": [3.8, 3.0, 2.6, 2.2]}, "log10_rate_per_site_per_second_if_it_were_the_only_reaction": {"r²SCAN+rVV10": [-11.8, -9.7, -8.3, -7.2], "rev-vdW-DF2": [-13.6, -11.2, -9.5, -8.3], "optB88-vdW": [-9.8, -8.1, -6.9, -6.0], "HSE06-D3(BJ)": [-12.2, -10.1, -8.6, -7.5], "ωB97M-V": [-10.4, -8.6, -7.3, -6.4], "spread": [3.8, 3.1, 2.6, 2.3]}}, {"equation": "O–H* + Ru(chd)(CO)₃ → O–Ru(CO)₃(chd·H)*", "note": "By r²SCAN+rVV10 at 150 °C its product mostly falls back, so its rate rests on the assumed further step, and would be higher if that is quicker.", "vibrations": "calculated and estimated", "over_its_transition_state_from_the_bound_molecule": {"log10_prefactor_per_second_at_250_C": 13.2, "log10_rate_constant_per_second": {"r²SCAN+rVV10": [-1.2, 1.5, 3.4, 4.8], "rev-vdW-DF2": [-1.0, 1.7, 3.6, 4.9], "optB88-vdW": [-0.5, 2.1, 3.9, 5.2], "HSE06-D3(BJ)": [-1.8, 1.1, 3.0, 4.4], "ωB97M-V": [-1.2, 1.6, 3.4, 4.8], "spread": [1.3, 1.0, 0.9, 0.8]}}, "log10_rate_per_site_per_second_if_it_were_the_only_reaction": {"r²SCAN+rVV10": [-12.9, -13.1, -13.2, -13.3], "rev-vdW-DF2": [-15.4, -15.1, -14.9, -14.8], "optB88-vdW": [-11.4, -11.9, -12.2, -12.4], "HSE06-D3(BJ)": [-14.4, -14.3, -14.3, -14.2], "ωB97M-V": [-12.8, -13.0, -13.2, -13.3], "spread": [4.0, 3.2, 2.7, 2.4]}}]}, "notes_on_the_results": {"doubts": ["The crystal's own narrow channels run straight through the slab, to its held back. Its lowest empty level lies at its back."]}, "run_times": ["placing of the adsorbate's starts, by geometry alone: 7 s on 4 vCPUs (Intel Xeon).", "relaxations with a learned potential, and not DFT, 2 runs (171 atoms): 4 to 68 s each on one shared H100.", "anneals by molecular dynamics, and relaxations with a learned potential, and not DFT, 3 runs (169 to 171 atoms): 42 to 91 s each on one shared H100.", "search for poses with the learned potential PET-MAD-S 1.6.0 and D3 (171 atoms): 1,671 s on 16 vCPUs (AMD EPYC).", "r²SCAN+rVV10 relaxation, with the learned potential PET-MAD choosing the steps, 12 runs (150 to 171 atoms): 42 to 419 s each on 16 vCPUs (AMD EPYC, Intel Xeon).", "r²SCAN+rVV10 single point, with a search for lower electronic states, 15 runs (150 to 171 atoms): 46 to 402 s each on 16 vCPUs (AMD EPYC, Intel Xeon).", "r²SCAN+rVV10 relaxation of a molecule in the DFT code, with the learned potential PET-MAD choosing the steps, 2 runs (2 to 21 atoms): 16 to 39 s each on 8 vCPUs (AMD EPYC, Intel Xeon).", "r²SCAN+rVV10 single point of a molecule in the DFT code, with a search for lower electronic states, 2 runs (2 to 21 atoms): 22 to 40 s each on 8 vCPUs (AMD EPYC, Intel Xeon).", "search for the step's paths with the learned potential PET-MAD and D3(BJ), 3 runs (171 atoms): 4,852 to 18,127 s each on 32 vCPUs (AMD EPYC, Intel Xeon).", "first guesses at the step's saddles with the learned potential PET-MAD and D3(BJ), 3 runs (171 atoms): 671 to 774 s each on 16 vCPUs (AMD EPYC).", "searches for saddles and their ends with a learned potential, and not DFT, 8 runs (171 atoms): 22 to 744 s each on one shared H100.", "turning groups about their bonds, with no energies, 2 runs: 5 s each on 4 vCPUs (AMD EPYC).", "checks of the proposed structures with the learned potential PET-MAD and D3(BJ), 2 runs (171 atoms): 264 to 272 s each on 8 vCPUs (Intel Xeon).", "r²SCAN+rVV10 search for saddles and their ends in the DFT code, with the learned potential PET-MAD choosing the steps, 2 runs (171 atoms): 3,138 to 6,313 s each on 32 vCPUs (Intel Xeon).", "rev-vdW-DF2 single point of a molecule in the DFT code, with a search for lower electronic states, 2 runs (2 to 21 atoms): 17 to 34 s each on 8 vCPUs (AMD EPYC).", "optB88-vdW single point of a molecule in the DFT code, with a search for lower electronic states, 2 runs (2 to 21 atoms): 16 to 30 s each on 8 vCPUs (AMD EPYC).", "HSE06-D3(BJ) single point of a molecule in the DFT code, with a search for lower electronic states (21 atoms): 9 s on one H200.", "ωB97M-V single point of a molecule in the DFT code, with a search for lower electronic states (21 atoms): 17 s on one H200.", "rev-vdW-DF2 single point, with a search for lower electronic states, 2 runs (150 to 171 atoms): 41 to 134 s each on 16 vCPUs (AMD EPYC, Intel Xeon).", "optB88-vdW single point, with a search for lower electronic states, 2 runs (150 to 171 atoms): 40 to 188 s each on 16 vCPUs (AMD EPYC, Intel Xeon).", "HSE06-D3(BJ) single point, with a search for lower electronic states (150 atoms): 17 s on one H200.", "ωB97M-V single point, with a search for lower electronic states (150 atoms): 26 s on one H200.", "rev-vdW-DF2 single points on 4 structures in the DFT code, with a search for lower electronic states, 2 runs (171 atoms): 177 to 267 s each on 16 vCPUs (AMD EPYC).", "optB88-vdW single points on 4 structures in the DFT code, with a search for lower electronic states, 2 runs (171 atoms): 212 to 892 s each on 16 vCPUs (AMD EPYC, Intel Xeon).", "HSE06-D3(BJ) single points on 4 structures in the DFT code, with a search for lower electronic states, 2 runs (171 atoms): 2,935 to 3,188 s each on 16 vCPUs (Intel Xeon).", "a run of the DFT code that needed more memory, 2 runs (169 to 171 atoms): 1,121 to 4,949 s each on 16 vCPUs (AMD EPYC, Intel Xeon).", "ωB97M-V single points on 4 structures in the DFT code, with a search for lower electronic states, 2 runs (171 atoms): 2,895 to 3,280 s each on 32 vCPUs (AMD EPYC, Intel Xeon).", "HSE06-D3(BJ) single point of a molecule in the DFT code, with a search for lower electronic states (2 atoms): 16 s on 8 vCPUs (AMD EPYC).", "ωB97M-V single point of a molecule in the DFT code, with a search for lower electronic states (2 atoms): 39 s on 8 vCPUs (AMD EPYC).", "r²SCAN+rVV10 force constants by finite differences in the DFT code, 14 runs (150 to 171 atoms): 108 to 1,758 s each on 16 vCPUs (AMD EPYC, Intel Xeon).", "r²SCAN+rVV10 force constants by finite differences in the DFT code, 2 runs (2 to 21 atoms): 138 to 882 s each on 8 vCPUs (AMD EPYC, Intel Xeon).", "HSE06-D3(BJ) single point, with a search for lower electronic states (171 atoms): 634 s on 16 vCPUs (Intel Xeon).", "ωB97M-V single point, with a search for lower electronic states (171 atoms): 4,681 s on 16 vCPUs (Intel Xeon)."]}